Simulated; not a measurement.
{"conductor": "Cu (fcc)", "boundary": "Σ57 (227)[1-10] symmetric tilt boundary", "disorientation_deg": 44.0, "series": ["The resistance of grain boundaries in Cu (fcc): symmetric tilt about [1-10]", "The resistance of the Σ57 (227)[1-10] symmetric tilt boundary in cubic conductors"], "method": "Landauer transmission at zero bias between two semi-infinite perfect crystals, from plane-wave PAW DFT in our DFT code, in r²SCAN, PBEsol and LAK (the meta-GGA of Lebeda, Aschebrock and Kümmel), all on one structure. The junction's potential comes from a slab of 244 atoms, with about 15 Å or more of each crystal, k-points that span 38 Å or more, a Gaussian smearing of 0.1 eV and no search for lower electronic states. Each crystal's potential comes from a bulk run of its own. The plane waves fade out smoothly around 450 eV in r²SCAN, 360 eV in PBEsol and 570 eV in LAK. The conductance per area, G, is averaged over the electrons' energies at 300 K, with the atoms at rest, and is summed over 1,902 inequivalent k-points in r²SCAN, which the program refined. With G₁ and G₂ the perfect crystals' ballistic conductances, the specific resistance is 1/G − (1/G₁ + 1/G₂)/2, a formula that takes the arriving electrons' directions to be randomised. 1 fΩ m² is 10⁻¹⁵ Ω m². In r²SCAN, PBEsol and LAK we left out the program's second self-consistent run, at 300 K and on refined k-points.", "structure_found_by": "The clean boundary is flat, ordered and at 0 K. 8,573 trials on interatomic potentials, ranked by the learned potential PET-MAD, proposed its forms. r²SCAN relaxed the best in a periodic bicrystal, whose boundaries are about 16 Å apart, and this is the lowest that ended soundly, or the simplest that ties with it. It was then set between two perfect crystals at r²SCAN's lattice, which were held at the offset of that bicrystal's grains, and r²SCAN relaxed the 28 Å between them again, in a slab with about 7 Å or more of each.", "tests": "On 15 ordered grain boundaries in 11 conductors, 25 Å of each crystal in the slab changed the resistance by at most 0.5%. Relaxing a region about 10 Å thicker around each of those boundaries changed its resistance by at most 2%. As a second code, SIESTA with TBtrans repeated 200 of our smaller ordered boundaries in PBEsol, on the same structures and by the same formula. Of those, 95 had a guest, and 183 were drawn at random. It gave no result on 2 more. Our DFT code's whole resistance differed from SIESTA's by a median 1.3%, and by at most 20%.", "lab_check": "This method missed its lab check. As a share of what measured polycrystals show for each boundary crossed, which is itself uncertain by up to twofold, the median resistance of clean coincidence boundaries was about 90% in Al, 20% in Cu and 20% in Ni. Against less certain measurements it was about 50% in Au and 80% in Mo. Aluminium's coherent twin resisted 9 times as much as in its one measurement, in each of two programs. Earlier studies by this method missed too, as real boundaries in bulk metals resisted more than the calculated ones.", "doubts": ["Some of these results are doubtful; see the notes after them."], "results": {"r²SCAN": {"specific_resistance_fOhm_m2": 0.0958, "conductance_per_fOhm_m2": 1.023, "perfect_crystal's_ballistic_conductance_per_fOhm_m2": 1.13, "percent_of_channels_reflected": 9.8, "program's_estimate_of_the_k_sum's_error_in_the_conductance_percent": 0.2}, "PBEsol": {"specific_resistance_fOhm_m2": 0.0961, "conductance_per_fOhm_m2": 1.025, "perfect_crystal's_ballistic_conductance_per_fOhm_m2": 1.14, "percent_of_channels_reflected": 9.85, "program's_estimate_of_the_k_sum's_error_in_the_conductance_percent": 0.2}, "LAK": {"specific_resistance_fOhm_m2": 0.0981, "conductance_per_fOhm_m2": 1.018, "perfect_crystal's_ballistic_conductance_per_fOhm_m2": 1.13, "percent_of_channels_reflected": 9.99, "program's_estimate_of_the_k_sum's_error_in_the_conductance_percent": 0.1}}, "range_across_methods_as_percent_of_their_mean": 2.4, "resistivity_that_one_such_boundary_across_a_line_every_10_nm_would_add_uOhm_cm": {"r²SCAN": 0.958, "PBEsol": 0.961, "LAK": 0.981}, "the_boundary": {"about": "In r²SCAN, for the clean boundary in the periodic bicrystal. A bond joins atoms within 3.05 Å. An atom is disturbed if its neighbours lie, as a root mean square, over a tenth of the shortest bond from their places in either grain.", "lattice_constants_A": [3.576, 3.576, 3.576], "energy_J_m2": 0.643, "excess_volume_A3_per_A2": 0.19, "repeat's_area_A2": 48.3, "the_boundary's_plane_is": "no mirror or glide plane", "disturbed_atoms_per_nm2": 39.4, "net_bonds_missing_per_nm2": 8.3, "shortest_distances_A": {"bicrystal": {"Cu–Cu": 2.36}, "bulk": {"Cu–Cu": 2.53}}}, "its_electrons": {"method": "r²SCAN", "percent_reflected_at_0.15_eV_below_the_Fermi_level_at_it_and_0.15_eV_above": [9.1, 9.8, 11], "least_and_most_Bader_charge_e": {"between_the_crystals": {"Cu": [-0.05, 0.06]}, "in_the_lower_crystal": {"Cu": 0.0}}}, "structure": {"repeat_in_the_plane_A": [[2.5284, 0.0, 0.0], [0.0, 19.0888, 0.0]], "lower_crystal": {"fills_the_heights_below_A": 1.987, "vectors_A": [[-2.5284, 0.0, 0.0], [0.0, -19.0888, 0.0], [1.2642, -4.1861, 0.2368]], "atoms_A": [["Cu", 1.896, 18.917, 8.026]]}, "atoms_between_A": [["Cu", 0.632, 9.048, 2.108], ["Cu", 1.896, 4.854, 2.331], ["Cu", 0.632, 0.656, 2.569], ["Cu", 1.896, 15.564, 2.824], ["Cu", 0.632, 11.396, 3.07], ["Cu", 1.896, 7.208, 3.286], ["Cu", 0.632, 3.002, 3.504], ["Cu", 1.896, 17.897, 3.757], ["Cu", 0.632, 13.733, 4.02], ["Cu", 1.896, 9.562, 4.246], ["Cu", 0.632, 5.358, 4.446], ["Cu", 1.896, 1.149, 4.682], ["Cu", 0.632, 16.063, 4.969], ["Cu", 1.896, 11.909, 5.221], ["Cu", 0.632, 7.718, 5.41], ["Cu", 1.896, 3.502, 5.609], ["Cu", 0.632, 18.394, 5.885], ["Cu", 1.896, 14.242, 6.182], ["Cu", 0.632, 10.073, 6.388], ["Cu", 1.896, 5.862, 6.558], ["Cu", 0.632, 1.646, 6.788], ["Cu", 1.896, 16.569, 7.119], ["Cu", 0.632, 12.421, 7.378], ["Cu", 1.896, 8.222, 7.531], ["Cu", 0.632, 3.999, 7.708], ["Cu", 1.896, 18.894, 8.012], ["Cu", 0.632, 14.759, 8.354], ["Cu", 1.896, 10.582, 8.53], ["Cu", 0.632, 6.361, 8.668], ["Cu", 1.896, 2.141, 8.889], ["Cu", 0.632, 17.08, 9.28], ["Cu", 1.896, 12.937, 9.537], ["Cu", 0.632, 8.72, 9.647], ["Cu", 1.896, 4.494, 9.798], ["Cu", 0.632, 0.306, 10.14], ["Cu", 1.896, 15.292, 10.541], ["Cu", 0.632, 11.082, 10.67], ["Cu", 1.896, 6.851, 10.775], ["Cu", 0.632, 2.636, 10.981], ["Cu", 1.896, 17.603, 11.463], ["Cu", 0.632, 13.474, 11.683], ["Cu", 1.896, 9.194, 11.76], ["Cu", 0.632, 4.972, 11.884], ["Cu", 1.896, 0.822, 12.261], ["Cu", 0.632, 15.861, 12.768], ["Cu", 1.896, 11.62, 12.785], ["Cu", 0.632, 7.298, 12.896], ["Cu", 1.896, 3.095, 13.07], ["Cu", 0.632, 18.228, 13.672], ["Cu", 1.896, 13.989, 13.814], ["Cu", 0.632, 9.741, 13.824], ["Cu", 1.896, 5.354, 13.979], ["Cu", 1.896, 1.162, 14.719], ["Cu", 0.632, 12.095, 14.924], ["Cu", 1.896, 7.895, 14.941], ["Cu", 1.896, 16.45, 15.015], ["Cu", 0.632, 3.291, 15.182], ["Cu", 0.632, 6.033, 15.91], ["Cu", 0.632, 14.388, 15.935], ["Cu", 1.896, 10.181, 15.925], ["Cu", 0.632, 18.659, 16.178], ["Cu", 1.896, 4.217, 17.019], ["Cu", 0.632, 8.264, 17.107], ["Cu", 1.896, 12.412, 17.129], ["Cu", 0.632, 16.469, 17.277], ["Cu", 1.896, 1.678, 17.29], ["Cu", 0.632, 5.97, 18.261], ["Cu", 1.896, 10.116, 18.31], ["Cu", 0.632, 14.237, 18.376], ["Cu", 1.896, 18.417, 18.388], ["Cu", 0.632, 3.451, 18.938], ["Cu", 1.896, 7.809, 19.265], ["Cu", 0.632, 11.965, 19.349], ["Cu", 1.896, 16.114, 19.463], ["Cu", 0.632, 1.142, 19.621], ["Cu", 1.896, 5.311, 20.228], ["Cu", 0.632, 9.619, 20.413], ["Cu", 1.896, 13.794, 20.519], ["Cu", 0.632, 17.949, 20.615], ["Cu", 1.896, 2.953, 21.024], ["Cu", 0.632, 7.199, 21.328], ["Cu", 1.896, 11.46, 21.499], ["Cu", 0.632, 15.634, 21.639], ["Cu", 1.896, 0.66, 21.854], ["Cu", 0.632, 4.813, 22.285], ["Cu", 1.896, 9.058, 22.486], ["Cu", 0.632, 13.287, 22.651], ["Cu", 1.896, 17.449, 22.811], ["Cu", 0.632, 2.478, 23.148], ["Cu", 1.896, 6.687, 23.428], ["Cu", 0.632, 10.917, 23.616], ["Cu", 1.896, 15.119, 23.799], ["Cu", 0.632, 0.169, 24.036], ["Cu", 1.896, 4.328, 24.376], ["Cu", 0.632, 8.547, 24.589], ["Cu", 1.896, 12.761, 24.777], ["Cu", 0.632, 16.939, 24.981], ["Cu", 1.896, 1.994, 25.278], ["Cu", 0.632, 6.19, 25.54], ["Cu", 1.896, 10.401, 25.742], ["Cu", 0.632, 14.596, 25.947], ["Cu", 1.896, 18.757, 26.194], ["Cu", 0.632, 3.84, 26.483], ["Cu", 1.896, 8.045, 26.704], ["Cu", 0.632, 12.245, 26.909], ["Cu", 1.896, 16.424, 27.133], ["Cu", 0.632, 1.499, 27.405], ["Cu", 1.896, 5.693, 27.657], ["Cu", 0.632, 9.894, 27.872], ["Cu", 1.896, 14.08, 28.093], ["Cu", 0.632, 18.251, 28.337], ["Cu", 1.896, 3.345, 28.596], ["Cu", 0.632, 7.544, 28.824], ["Cu", 1.896, 11.734, 29.044], ["Cu", 0.632, 15.914, 29.278], ["Cu", 1.896, 1.002, 29.53], ["Cu", 0.632, 5.194, 29.775], ["Cu", 1.896, 9.386, 30.003]], "upper_crystal": {"fills_the_heights_above_A": 30.118, "vectors_A": [[2.5284, 0.0, 0.0], [0.0, 19.0888, 0.0], [-1.2642, 4.1861, 0.2368]], "atoms_A": [["Cu", 0.632, 0.172, 24.079]]}}, "notes_on_the_results": {"doubts": ["Few or none of the search's random starts led straight to this form, so a lower one may well exist."]}, "run_times": ["r²SCAN relaxation between two leads, in our DFT code (178 atoms): 24 s on one H200.", "r²SCAN transmission in our DFT code, in which at least one calculation stopped for want of memory: 662 s on 32 vCPUs (AMD EPYC).", "r²SCAN transmission in our DFT code (244 atoms): 718 s on one H100.", "PBEsol transmission in our DFT code, in which at least one calculation stopped for want of memory (244 atoms): 1,163 s on 32 vCPUs (AMD EPYC 9755).", "PBEsol transmission in our DFT code (244 atoms): 744 s on one H100.", "LAK transmission in our DFT code, in which at least one calculation stopped for want of memory: 199 s on 32 vCPUs (AMD EPYC).", "LAK transmission in our DFT code (244 atoms): 924 s on one H100."]}